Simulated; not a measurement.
{"formula": "Sc3NiRu2In3", "space_group": "P-62m", "property": "plasma frequency and Fermi velocity", "method": {"name": "r²SCAN", "program": "Our DFT code and BoltzTraP2 26.3.1", "known_error": "In our tests on 28 metals, its plasma frequencies missed the measured ones by 13% in the median and were mostly too high, most of all in the magnets Fe and FeSn, at 1.7 and 2.6 times the measured."}, "notes": ["BoltzTraP2 interpolated the bands from 4680 irreducible k-points. The sums over the Fermi surface are at 300 K, without spin–orbit coupling. The plasma frequency is Drude's, unscreened. All electrons are taken to have one mean free path λ, which isn't calculated. Correlations that make electrons heavier are left out."], "structure": {"cell": {"a": 7.484, "c": 3.384}, "sites": [["Sc", "3f", 0.4018, 0, 0], ["Ni", "1a", 0, 0, 0], ["Ru", "2d", "1/3", "2/3", 0.5], ["In", "3g", 0.737, 0, 0.5]], "relaxed_in": "r²SCAN", "starting_structure": "a calculated one from the Alexandria database"}, "values": {"plasma_frequency_eV": 3.42, "rms_fermi_velocity_1e5_m_per_s": 3.19, "resistivity_times_mean_free_path_1e-16_ohm_m2": 15.4, "lowest_plasma_frequency_eV": 2.93, "highest_plasma_frequency_eV": 4.24, "resistivity_times_mean_free_path_along_best_axis_1e-16_ohm_m2": 11.4, "resistivity_times_mean_free_path_along_worst_axis_1e-16_ohm_m2": 18.7}, "ground_state": {"method": "r²SCAN", "program": "our DFT code", "energy_above_hull_meV_per_atom": 62, "magnetic_order": "none"}, "repeats": [{"of": "a sum over the Fermi surface", "report": ["Fermi surface at 300 K, on the structure that our DFT code relaxed, by BoltzTraP2 on VASP's bands in r²SCAN without spin–orbit coupling.", "The plasma frequency is 2.92 eV in the ab plane and 4.24 along c, with a root mean square of 3.42. The root-mean-square velocity is 3.19 × 10⁵ m/s. On its own k-mesh and at 300 K, this sum has 0.80 states per eV and atom at the Fermi level.", "With one mean free path for all electrons, the resistivity times that path is 18.7 × 10⁻¹⁶ Ω m² in the ab plane and 11.4 along c, with a harmonic mean of 15.4.", "Each run chooses its own uniform k-mesh, which here has 93,100 points, so part of any difference from another run may be the mesh's."], "run_times": {"this_calculation": ["BoltzTraP2, band interpolation and Boltzmann transport, 5 runs (9 atoms, 6 bands): from 4 s (64 irreducible k-points) to 35 s (1,792 irreducible k-points) on 4 vCPUs (Intel Xeon), summing to 54 s.", "BoltzTraP2, band interpolation and Boltzmann transport (9 atoms, 6 bands, 4,680 irreducible k-points): 2.3 min on 32 vCPUs (AMD EPYC)."]}}], "notes_on_the_results": {"notes": ["The plasma frequency is 2.93 eV in the ab plane and 4.24 along c, with a root mean square of 3.42. On their own k-mesh, these sums have 0.80 states per eV and atom at the Fermi level.", "The resistivity times λ is 18.7 × 10⁻¹⁶ Ω m² in the ab plane and 11.4 along c, with a harmonic mean of 15.4."]}, "run_times": {"this_property": ["Our DFT code, r²SCAN single point with band energies, 2 runs (9 atoms, 324 k-points): 57 s (bands at 64 k-points) and 78 s (bands at 120 k-points) on 4 vCPUs (Intel Xeon).", "Our DFT code, r²SCAN single point with band energies, 12 runs (9 atoms, 324 k-points): from 11 s (bands at 280 k-points) to 97 s (bands at 1,560 k-points) on 16 vCPUs, summing to 7.5 min.", "BoltzTraP2, band interpolation and Boltzmann transport, 5 runs (9 atoms, 6 bands): from 3 s (64 irreducible k-points) to 27 s (1,792 irreducible k-points) on 4 vCPUs (Intel Xeon), summing to 47 s.", "BoltzTraP2, band interpolation and Boltzmann transport (9 atoms, 6 bands, 4,680 irreducible k-points): 2.4 min on 32 vCPUs (AMD EPYC).", "Together these used 3.5 vCPU-hours."]}}